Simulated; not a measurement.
{"series": "O K edges: added H atoms in amorphous In–Zn oxides", "what_changes": "Zn's share of the cations, and the rate of cooling where the members' names differ in it", "about": "These values are gathered from the members' own records, and the series may have further members that aren't given here. A pair of members is compared in the methods that have both. The methods disagree on it if two put it in opposite orders, each by more than any stated margin, and it's otherwise too close to tell if one is within that margin. Signs are counted likewise. A percentage is null where the mean size is within the margin. Agreement between methods doesn't show that they're right.", "quantities": [{"quantity": "the mean over a film of the change from the perfect film in the edge of a hydroxyl's O at charge +1, in eV", "methods_and_checks": ["Plane-wave PAW DFT in VASP 6.6.1, with the potentials In_d, Ga_d_GW, Zn, O and H, at 450 eV, in a periodic amorphous cell of about 72 metal atoms, made self-consistent at the one k-point (¼, ¼, ¼). Each run begins with a rough one in PBEsol, which in a charged cell gives a BRMIX warning, as it starts from neutral atoms. Every run is a single point at a structure that r²SCAN relaxed in our DFT code, in a cell that a learned potential had quenched. A defect's structure is a minimum from a search about one site. It needn't be the lowest there, nor its charge the stable one. The cell has one defect for about 100 O, and a uniform background cancels any charge. Its O are matched to the perfect film's by the least movement, which also names any vacant site, and a distance from the defect is from the nearest of that site and its H. The O K edge is the absorption of X-rays by one O's 1s electron, in the dipole approximation, as the mean of three polarisations. The cell is made self-consistent, without spin, with a whole 1s electron or half of one taken from that O and from the cell, in the meta-GGA r²SCAN or LAK. With that density held, the empty levels are found at four special k-points. A line's energy is its level, plus the cost in total energy of the whole hole in the same functional, plus one constant for each method, which puts crystalline ZnO's highest peak at 537.6 eV, the median of seven published spectra, which span 1.1 eV. Lines are Gaussians, 1 eV wide at half height, and there are no vibrations or excitations of a second electron. Everything is for 528 to 548 eV. The edge is where the cross-section first reaches 0.25 Mb, the mean energy is weighted by it, and a peak is a maximum that stands out by 3% of the highest. An initial-state shift is the depth of r²SCAN's 1s level with no hole, less the mean in the perfect cell. For that, the levels of the half of the atoms that lie furthest from the defect are aligned with the perfect cell's. The O is the hydroxyl's, or at a vacancy the one within 4 Å whose level the vacancy changes most, up or down. It's compared with the O at the same site of the perfect film. A film's spectrum would be the mean over all its O. The initial-state shifts aren't corrected for the charged defect's periodic images or background. In, Ga and Zn count as bonded to O within 2.65, 2.35 and 2.5 Å, and to H within 2.45, 2.2 and 2.25, and H to O within 1.3. At three sites in r²SCAN with a whole hole, a 3×3×3 mesh in place of the four k-points changed the cross-section by 1% on average, and moved the edge and peaks by at most 0.1 eV, though a faint peak can come or go. No larger cell was tried, and no second code has repeated a spectrum. Six measured peaks of crystalline β-Ga₂O₃, In₂O₃ and Mg(OH)₂ were compared with our nearest ones. On the scale that we had fixed beforehand, from the highest peaks of ZnO and MgO, r²SCAN's with a whole hole were 1.0 eV off on average, or 30% of the peaks' spacing, which misses our bar of 15%. That matched different peaks of MgO, so after seeing the spectra we set the scale here on ZnO alone. On it the miss is 0.5 eV (15%) with a whole hole in either functional, which is no fresh test. Half a hole does as well on the oxides, but gives no separate first peak in the hydroxide. The heights weren't checked, and we found no measured spectrum of a film like these or of a defect. Sites with no such form, which can be most of them, give no value. Two sites that lead to one form count once, and a quantity is over those that have it in all its methods. The methods share their atoms, so they can agree on a difference that is only the sample's scatter."], "members": [{"member": "In:Ga:Zn = 1:0:0, cooled at 30 K/ps", "note": "Over 29 values, with a standard error of about 0.06. In 3, the form relaxes to another structure in HSE06. In 4, the form lies over another that a wider search found at its site. In 3, the form leaves a lasting rearrangement of the film.", "r²SCAN, whole hole": 2.1, "r²SCAN, half a hole": 2.25, "LAK, whole hole": 2.19}, {"member": "In:Ga:Zn = 5:0:1, cooled at 30 K/ps", "note": "Over 28 values, with a standard error of about 0.05. In 3, the form lies over another that a wider search found at its site. In 2, the form leaves a lasting rearrangement of the film.", "r²SCAN, whole hole": 1.97, "r²SCAN, half a hole": 2.14, "LAK, whole hole": 2.06}, {"member": "In:Ga:Zn = 2:0:1, cooled at 30 K/ps", "note": "Over 32 values, with a standard error of about 0.06. In 10, the form leaves a lasting rearrangement of the film. In 4, the form lies over another that a wider search found at its site. In 2, the form relaxes to another structure in HSE06.", "r²SCAN, whole hole": 1.84, "r²SCAN, half a hole": 2.04, "LAK, whole hole": 1.93}, {"member": "In:Ga:Zn = 1:0:1, cooled at 10 K/ps", "note": "Over 28 values, with a standard error of about 0.06. In 11, the form leaves a lasting rearrangement of the film. In 1, the form relaxes to another structure in HSE06. In 1, the form lies over another that a wider search found at its site.", "r²SCAN, whole hole": 1.83, "r²SCAN, half a hole": 2.0, "LAK, whole hole": 1.94}, {"member": "In:Ga:Zn = 1:0:2, cooled at 10 K/ps", "note": "Over 27 values, with a standard error of about 0.07. In 4, the form lies over another that a wider search found at its site. In 1, the form relaxes to another structure in HSE06. In 5, the form leaves a lasting rearrangement of the film.", "r²SCAN, whole hole": 1.75, "r²SCAN, half a hole": 2.01, "LAK, whole hole": 1.84}, {"member": "In:Ga:Zn = 1:0:3, cooled at 30 K/ps", "note": "Over 31 values, with a standard error of about 0.05. In 11, the form leaves a lasting rearrangement of the film. In 7, the form lies over another that a wider search found at its site.", "r²SCAN, whole hole": 1.72, "r²SCAN, half a hole": 1.95, "LAK, whole hole": 1.82}, {"member": "In:Ga:Zn = 1:0:5, cooled at 30 K/ps", "note": "Over 27 values, with a standard error of about 0.07. In 12, the form leaves a lasting rearrangement of the film. In 8, the form lies over another that a wider search found at its site.", "r²SCAN, whole hole": 1.59, "r²SCAN, half a hole": 1.87, "LAK, whole hole": 1.67}], "agreement": {"margin": 0.1, "all methods": {"on_each_member's_sign": {"agree": 7, "disagree": 0}, "on_each_pair's_order": {"agree": 13, "disagree": 0, "too_close_to_tell": 8}}, "r²SCAN, half a hole against r²SCAN, whole hole": {"on_each_member's_sign": {"agree": 7, "disagree": 0}, "on_each_pair's_order": {"agree": 13, "disagree": 0, "too_close_to_tell": 8}, "mean_difference": 0.209, "mean_absolute_difference_as_percent_of_the_mean_size": 11.4, "mean_absolute_difference_in_changes_between_members_as_percent_of_their_mean_size": 29.7}, "LAK, whole hole against r²SCAN, whole hole": {"on_each_member's_sign": {"agree": 7, "disagree": 0}, "on_each_pair's_order": {"agree": 17, "disagree": 0, "too_close_to_tell": 4}, "mean_difference": 0.0929, "mean_absolute_difference_as_percent_of_the_mean_size": 5.1, "mean_absolute_difference_in_changes_between_members_as_percent_of_their_mean_size": 5.2}}}, {"quantity": "the mean over a film of the change from the perfect film in the mean energy of a hydroxyl's O at charge +1, in eV", "methods_and_checks": ["Plane-wave PAW DFT in VASP 6.6.1, with the potentials In_d, Ga_d_GW, Zn, O and H, at 450 eV, in a periodic amorphous cell of about 72 metal atoms, made self-consistent at the one k-point (¼, ¼, ¼). Each run begins with a rough one in PBEsol, which in a charged cell gives a BRMIX warning, as it starts from neutral atoms. Every run is a single point at a structure that r²SCAN relaxed in our DFT code, in a cell that a learned potential had quenched. A defect's structure is a minimum from a search about one site. It needn't be the lowest there, nor its charge the stable one. The cell has one defect for about 100 O, and a uniform background cancels any charge. Its O are matched to the perfect film's by the least movement, which also names any vacant site, and a distance from the defect is from the nearest of that site and its H. The O K edge is the absorption of X-rays by one O's 1s electron, in the dipole approximation, as the mean of three polarisations. The cell is made self-consistent, without spin, with a whole 1s electron or half of one taken from that O and from the cell, in the meta-GGA r²SCAN or LAK. With that density held, the empty levels are found at four special k-points. A line's energy is its level, plus the cost in total energy of the whole hole in the same functional, plus one constant for each method, which puts crystalline ZnO's highest peak at 537.6 eV, the median of seven published spectra, which span 1.1 eV. Lines are Gaussians, 1 eV wide at half height, and there are no vibrations or excitations of a second electron. Everything is for 528 to 548 eV. The edge is where the cross-section first reaches 0.25 Mb, the mean energy is weighted by it, and a peak is a maximum that stands out by 3% of the highest. An initial-state shift is the depth of r²SCAN's 1s level with no hole, less the mean in the perfect cell. For that, the levels of the half of the atoms that lie furthest from the defect are aligned with the perfect cell's. The O is the hydroxyl's, or at a vacancy the one within 4 Å whose level the vacancy changes most, up or down. It's compared with the O at the same site of the perfect film. A film's spectrum would be the mean over all its O. The initial-state shifts aren't corrected for the charged defect's periodic images or background. In, Ga and Zn count as bonded to O within 2.65, 2.35 and 2.5 Å, and to H within 2.45, 2.2 and 2.25, and H to O within 1.3. At three sites in r²SCAN with a whole hole, a 3×3×3 mesh in place of the four k-points changed the cross-section by 1% on average, and moved the edge and peaks by at most 0.1 eV, though a faint peak can come or go. No larger cell was tried, and no second code has repeated a spectrum. Six measured peaks of crystalline β-Ga₂O₃, In₂O₃ and Mg(OH)₂ were compared with our nearest ones. On the scale that we had fixed beforehand, from the highest peaks of ZnO and MgO, r²SCAN's with a whole hole were 1.0 eV off on average, or 30% of the peaks' spacing, which misses our bar of 15%. That matched different peaks of MgO, so after seeing the spectra we set the scale here on ZnO alone. On it the miss is 0.5 eV (15%) with a whole hole in either functional, which is no fresh test. Half a hole does as well on the oxides, but gives no separate first peak in the hydroxide. The heights weren't checked, and we found no measured spectrum of a film like these or of a defect. Sites with no such form, which can be most of them, give no value. Two sites that lead to one form count once, and a quantity is over those that have it in all its methods. The methods share their atoms, so they can agree on a difference that is only the sample's scatter."], "members": [{"member": "In:Ga:Zn = 1:0:0, cooled at 30 K/ps", "note": "Over 29 values, with a standard error of about 0.05. In 3, the form relaxes to another structure in HSE06. In 4, the form lies over another that a wider search found at its site. In 3, the form leaves a lasting rearrangement of the film.", "r²SCAN, whole hole": 1.05, "r²SCAN, half a hole": 1.56, "LAK, whole hole": 1.07}, {"member": "In:Ga:Zn = 5:0:1, cooled at 30 K/ps", "note": "Over 28 values, with a standard error of about 0.04. In 3, the form lies over another that a wider search found at its site. In 2, the form leaves a lasting rearrangement of the film.", "r²SCAN, whole hole": 1.03, "r²SCAN, half a hole": 1.52, "LAK, whole hole": 1.05}, {"member": "In:Ga:Zn = 2:0:1, cooled at 30 K/ps", "note": "Over 32 values, with a standard error of about 0.04. In 10, the form leaves a lasting rearrangement of the film. In 4, the form lies over another that a wider search found at its site. In 2, the form relaxes to another structure in HSE06.", "r²SCAN, whole hole": 1.02, "r²SCAN, half a hole": 1.5, "LAK, whole hole": 1.04}, {"member": "In:Ga:Zn = 1:0:1, cooled at 10 K/ps", "note": "Over 28 values, with a standard error of about 0.05. In 11, the form leaves a lasting rearrangement of the film. In 1, the form relaxes to another structure in HSE06. In 1, the form lies over another that a wider search found at its site.", "r²SCAN, whole hole": 1.03, "r²SCAN, half a hole": 1.48, "LAK, whole hole": 1.06}, {"member": "In:Ga:Zn = 1:0:2, cooled at 10 K/ps", "note": "Over 27 values, with a standard error of about 0.04. In 4, the form lies over another that a wider search found at its site. In 1, the form relaxes to another structure in HSE06. In 5, the form leaves a lasting rearrangement of the film.", "r²SCAN, whole hole": 0.97, "r²SCAN, half a hole": 1.43, "LAK, whole hole": 1.0}, {"member": "In:Ga:Zn = 1:0:3, cooled at 30 K/ps", "note": "Over 31 values, with a standard error of about 0.05. In 11, the form leaves a lasting rearrangement of the film. In 7, the form lies over another that a wider search found at its site.", "r²SCAN, whole hole": 0.95, "r²SCAN, half a hole": 1.4, "LAK, whole hole": 0.99}, {"member": "In:Ga:Zn = 1:0:5, cooled at 30 K/ps", "note": "Over 27 values, with a standard error of about 0.04. In 12, the form leaves a lasting rearrangement of the film. In 8, the form lies over another that a wider search found at its site.", "r²SCAN, whole hole": 1.04, "r²SCAN, half a hole": 1.5, "LAK, whole hole": 1.08}], "agreement": {"margin": 0.06, "all methods": {"on_each_member's_sign": {"agree": 7, "disagree": 0}, "on_each_pair's_order": {"agree": 5, "disagree": 0, "too_close_to_tell": 16}}, "r²SCAN, half a hole against r²SCAN, whole hole": {"on_each_member's_sign": {"agree": 7, "disagree": 0}, "on_each_pair's_order": {"agree": 7, "disagree": 0, "too_close_to_tell": 14}, "mean_difference": 0.471, "mean_absolute_difference_as_percent_of_the_mean_size": 46.5, "mean_absolute_difference_in_changes_between_members_as_percent_of_their_mean_size": null}, "LAK, whole hole against r²SCAN, whole hole": {"on_each_member's_sign": {"agree": 7, "disagree": 0}, "on_each_pair's_order": {"agree": 5, "disagree": 0, "too_close_to_tell": 16}, "mean_difference": 0.0286, "mean_absolute_difference_as_percent_of_the_mean_size": 2.8, "mean_absolute_difference_in_changes_between_members_as_percent_of_their_mean_size": null}}}, {"quantity": "the mean over a film of the edge of a hydroxyl's O at charge +1, in eV", "methods_and_checks": ["Plane-wave PAW DFT in VASP 6.6.1, with the potentials In_d, Ga_d_GW, Zn, O and H, at 450 eV, in a periodic amorphous cell of about 72 metal atoms, made self-consistent at the one k-point (¼, ¼, ¼). Each run begins with a rough one in PBEsol, which in a charged cell gives a BRMIX warning, as it starts from neutral atoms. Every run is a single point at a structure that r²SCAN relaxed in our DFT code, in a cell that a learned potential had quenched. A defect's structure is a minimum from a search about one site. It needn't be the lowest there, nor its charge the stable one. The cell has one defect for about 100 O, and a uniform background cancels any charge. Its O are matched to the perfect film's by the least movement, which also names any vacant site, and a distance from the defect is from the nearest of that site and its H. The O K edge is the absorption of X-rays by one O's 1s electron, in the dipole approximation, as the mean of three polarisations. The cell is made self-consistent, without spin, with a whole 1s electron or half of one taken from that O and from the cell, in the meta-GGA r²SCAN or LAK. With that density held, the empty levels are found at four special k-points. A line's energy is its level, plus the cost in total energy of the whole hole in the same functional, plus one constant for each method, which puts crystalline ZnO's highest peak at 537.6 eV, the median of seven published spectra, which span 1.1 eV. Lines are Gaussians, 1 eV wide at half height, and there are no vibrations or excitations of a second electron. Everything is for 528 to 548 eV. The edge is where the cross-section first reaches 0.25 Mb, the mean energy is weighted by it, and a peak is a maximum that stands out by 3% of the highest. An initial-state shift is the depth of r²SCAN's 1s level with no hole, less the mean in the perfect cell. For that, the levels of the half of the atoms that lie furthest from the defect are aligned with the perfect cell's. The O is the hydroxyl's, or at a vacancy the one within 4 Å whose level the vacancy changes most, up or down. It's compared with the O at the same site of the perfect film. A film's spectrum would be the mean over all its O. The initial-state shifts aren't corrected for the charged defect's periodic images or background. In, Ga and Zn count as bonded to O within 2.65, 2.35 and 2.5 Å, and to H within 2.45, 2.2 and 2.25, and H to O within 1.3. At three sites in r²SCAN with a whole hole, a 3×3×3 mesh in place of the four k-points changed the cross-section by 1% on average, and moved the edge and peaks by at most 0.1 eV, though a faint peak can come or go. No larger cell was tried, and no second code has repeated a spectrum. Six measured peaks of crystalline β-Ga₂O₃, In₂O₃ and Mg(OH)₂ were compared with our nearest ones. On the scale that we had fixed beforehand, from the highest peaks of ZnO and MgO, r²SCAN's with a whole hole were 1.0 eV off on average, or 30% of the peaks' spacing, which misses our bar of 15%. That matched different peaks of MgO, so after seeing the spectra we set the scale here on ZnO alone. On it the miss is 0.5 eV (15%) with a whole hole in either functional, which is no fresh test. Half a hole does as well on the oxides, but gives no separate first peak in the hydroxide. The heights weren't checked, and we found no measured spectrum of a film like these or of a defect. Sites with no such form, which can be most of them, give no value. Two sites that lead to one form count once, and a quantity is over those that have it in all its methods. The methods share their atoms, so they can agree on a difference that is only the sample's scatter."], "members": [{"member": "In:Ga:Zn = 1:0:0, cooled at 30 K/ps", "note": "Over 29 values, with a standard error of about 0.07. In 3, the form relaxes to another structure in HSE06. In 4, the form lies over another that a wider search found at its site. In 3, the form leaves a lasting rearrangement of the film.", "r²SCAN, whole hole": 533.21, "r²SCAN, half a hole": 533.19, "LAK, whole hole": 533.27}, {"member": "In:Ga:Zn = 5:0:1, cooled at 30 K/ps", "note": "Over 28 values, with a standard error of about 0.06. In 3, the form lies over another that a wider search found at its site. In 2, the form leaves a lasting rearrangement of the film.", "r²SCAN, whole hole": 533.17, "r²SCAN, half a hole": 533.17, "LAK, whole hole": 533.22}, {"member": "In:Ga:Zn = 2:0:1, cooled at 30 K/ps", "note": "Over 32 values, with a standard error of about 0.07. In 10, the form leaves a lasting rearrangement of the film. In 4, the form lies over another that a wider search found at its site. In 2, the form relaxes to another structure in HSE06.", "r²SCAN, whole hole": 533.25, "r²SCAN, half a hole": 533.28, "LAK, whole hole": 533.3}, {"member": "In:Ga:Zn = 1:0:1, cooled at 10 K/ps", "note": "Over 28 values, with a standard error of about 0.08. In 11, the form leaves a lasting rearrangement of the film. In 1, the form relaxes to another structure in HSE06. In 1, the form lies over another that a wider search found at its site.", "r²SCAN, whole hole": 533.16, "r²SCAN, half a hole": 533.15, "LAK, whole hole": 533.21}, {"member": "In:Ga:Zn = 1:0:2, cooled at 10 K/ps", "note": "Over 27 values, with a standard error of about 0.06. In 4, the form lies over another that a wider search found at its site. In 1, the form relaxes to another structure in HSE06. In 5, the form leaves a lasting rearrangement of the film.", "r²SCAN, whole hole": 533.35, "r²SCAN, half a hole": 533.45, "LAK, whole hole": 533.38}, {"member": "In:Ga:Zn = 1:0:3, cooled at 30 K/ps", "note": "Over 31 values, with a standard error of about 0.05. In 11, the form leaves a lasting rearrangement of the film. In 7, the form lies over another that a wider search found at its site.", "r²SCAN, whole hole": 533.41, "r²SCAN, half a hole": 533.44, "LAK, whole hole": 533.44}, {"member": "In:Ga:Zn = 1:0:5, cooled at 30 K/ps", "note": "Over 27 values, with a standard error of about 0.07. In 12, the form leaves a lasting rearrangement of the film. In 8, the form lies over another that a wider search found at its site.", "r²SCAN, whole hole": 533.38, "r²SCAN, half a hole": 533.51, "LAK, whole hole": 533.38}], "agreement": {"margin": 0.12, "all methods": {"on_each_member's_sign": {"agree": 7, "disagree": 0}, "on_each_pair's_order": {"agree": 8, "disagree": 0, "too_close_to_tell": 13}}, "r²SCAN, half a hole against r²SCAN, whole hole": {"on_each_member's_sign": {"agree": 7, "disagree": 0}, "on_each_pair's_order": {"agree": 11, "disagree": 0, "too_close_to_tell": 10}, "mean_difference": 0.0371, "mean_absolute_difference_as_percent_of_the_mean_size": 0.0, "mean_absolute_difference_in_changes_between_members_as_percent_of_their_mean_size": 53.4}, "LAK, whole hole against r²SCAN, whole hole": {"on_each_member's_sign": {"agree": 7, "disagree": 0}, "on_each_pair's_order": {"agree": 8, "disagree": 0, "too_close_to_tell": 13}, "mean_difference": 0.0386, "mean_absolute_difference_as_percent_of_the_mean_size": 0.0, "mean_absolute_difference_in_changes_between_members_as_percent_of_their_mean_size": 18.3}}}, {"quantity": "the mean over a film of the mean energy of a hydroxyl's O at charge +1, in eV", "methods_and_checks": ["Plane-wave PAW DFT in VASP 6.6.1, with the potentials In_d, Ga_d_GW, Zn, O and H, at 450 eV, in a periodic amorphous cell of about 72 metal atoms, made self-consistent at the one k-point (¼, ¼, ¼). Each run begins with a rough one in PBEsol, which in a charged cell gives a BRMIX warning, as it starts from neutral atoms. Every run is a single point at a structure that r²SCAN relaxed in our DFT code, in a cell that a learned potential had quenched. A defect's structure is a minimum from a search about one site. It needn't be the lowest there, nor its charge the stable one. The cell has one defect for about 100 O, and a uniform background cancels any charge. Its O are matched to the perfect film's by the least movement, which also names any vacant site, and a distance from the defect is from the nearest of that site and its H. The O K edge is the absorption of X-rays by one O's 1s electron, in the dipole approximation, as the mean of three polarisations. The cell is made self-consistent, without spin, with a whole 1s electron or half of one taken from that O and from the cell, in the meta-GGA r²SCAN or LAK. With that density held, the empty levels are found at four special k-points. A line's energy is its level, plus the cost in total energy of the whole hole in the same functional, plus one constant for each method, which puts crystalline ZnO's highest peak at 537.6 eV, the median of seven published spectra, which span 1.1 eV. Lines are Gaussians, 1 eV wide at half height, and there are no vibrations or excitations of a second electron. Everything is for 528 to 548 eV. The edge is where the cross-section first reaches 0.25 Mb, the mean energy is weighted by it, and a peak is a maximum that stands out by 3% of the highest. An initial-state shift is the depth of r²SCAN's 1s level with no hole, less the mean in the perfect cell. For that, the levels of the half of the atoms that lie furthest from the defect are aligned with the perfect cell's. The O is the hydroxyl's, or at a vacancy the one within 4 Å whose level the vacancy changes most, up or down. It's compared with the O at the same site of the perfect film. A film's spectrum would be the mean over all its O. The initial-state shifts aren't corrected for the charged defect's periodic images or background. In, Ga and Zn count as bonded to O within 2.65, 2.35 and 2.5 Å, and to H within 2.45, 2.2 and 2.25, and H to O within 1.3. At three sites in r²SCAN with a whole hole, a 3×3×3 mesh in place of the four k-points changed the cross-section by 1% on average, and moved the edge and peaks by at most 0.1 eV, though a faint peak can come or go. No larger cell was tried, and no second code has repeated a spectrum. Six measured peaks of crystalline β-Ga₂O₃, In₂O₃ and Mg(OH)₂ were compared with our nearest ones. On the scale that we had fixed beforehand, from the highest peaks of ZnO and MgO, r²SCAN's with a whole hole were 1.0 eV off on average, or 30% of the peaks' spacing, which misses our bar of 15%. That matched different peaks of MgO, so after seeing the spectra we set the scale here on ZnO alone. On it the miss is 0.5 eV (15%) with a whole hole in either functional, which is no fresh test. Half a hole does as well on the oxides, but gives no separate first peak in the hydroxide. The heights weren't checked, and we found no measured spectrum of a film like these or of a defect. Sites with no such form, which can be most of them, give no value. Two sites that lead to one form count once, and a quantity is over those that have it in all its methods. The methods share their atoms, so they can agree on a difference that is only the sample's scatter."], "members": [{"member": "In:Ga:Zn = 1:0:0, cooled at 30 K/ps", "note": "Over 29 values, with a standard error of about 0.05. In 3, the form relaxes to another structure in HSE06. In 4, the form lies over another that a wider search found at its site. In 3, the form leaves a lasting rearrangement of the film.", "r²SCAN, whole hole": 539.17, "r²SCAN, half a hole": 539.78, "LAK, whole hole": 539.17}, {"member": "In:Ga:Zn = 5:0:1, cooled at 30 K/ps", "note": "Over 28 values, with a standard error of about 0.04. In 3, the form lies over another that a wider search found at its site. In 2, the form leaves a lasting rearrangement of the film.", "r²SCAN, whole hole": 539.21, "r²SCAN, half a hole": 539.8, "LAK, whole hole": 539.21}, {"member": "In:Ga:Zn = 2:0:1, cooled at 30 K/ps", "note": "Over 32 values, with a standard error of about 0.04. In 10, the form leaves a lasting rearrangement of the film. In 4, the form lies over another that a wider search found at its site. In 2, the form relaxes to another structure in HSE06.", "r²SCAN, whole hole": 539.27, "r²SCAN, half a hole": 539.88, "LAK, whole hole": 539.26}, {"member": "In:Ga:Zn = 1:0:1, cooled at 10 K/ps", "note": "Over 28 values, with a standard error of about 0.04. In 11, the form leaves a lasting rearrangement of the film. In 1, the form relaxes to another structure in HSE06. In 1, the form lies over another that a wider search found at its site.", "r²SCAN, whole hole": 539.33, "r²SCAN, half a hole": 539.91, "LAK, whole hole": 539.34}, {"member": "In:Ga:Zn = 1:0:2, cooled at 10 K/ps", "note": "Over 27 values, with a standard error of about 0.05. In 4, the form lies over another that a wider search found at its site. In 1, the form relaxes to another structure in HSE06. In 5, the form leaves a lasting rearrangement of the film.", "r²SCAN, whole hole": 539.46, "r²SCAN, half a hole": 540.07, "LAK, whole hole": 539.45}, {"member": "In:Ga:Zn = 1:0:3, cooled at 30 K/ps", "note": "Over 31 values, with a standard error of about 0.05. In 11, the form leaves a lasting rearrangement of the film. In 7, the form lies over another that a wider search found at its site.", "r²SCAN, whole hole": 539.43, "r²SCAN, half a hole": 540.05, "LAK, whole hole": 539.43}, {"member": "In:Ga:Zn = 1:0:5, cooled at 30 K/ps", "note": "Over 27 values, with a standard error of about 0.05. In 12, the form leaves a lasting rearrangement of the film. In 8, the form lies over another that a wider search found at its site.", "r²SCAN, whole hole": 539.51, "r²SCAN, half a hole": 540.14, "LAK, whole hole": 539.49}], "agreement": {"margin": 0.07, "all methods": {"on_each_member's_sign": {"agree": 7, "disagree": 0}, "on_each_pair's_order": {"agree": 15, "disagree": 0, "too_close_to_tell": 6}}, "r²SCAN, half a hole against r²SCAN, whole hole": {"on_each_member's_sign": {"agree": 7, "disagree": 0}, "on_each_pair's_order": {"agree": 16, "disagree": 0, "too_close_to_tell": 5}, "mean_difference": 0.607, "mean_absolute_difference_as_percent_of_the_mean_size": 0.1, "mean_absolute_difference_in_changes_between_members_as_percent_of_their_mean_size": 12.5}, "LAK, whole hole against r²SCAN, whole hole": {"on_each_member's_sign": {"agree": 7, "disagree": 0}, "on_each_pair's_order": {"agree": 15, "disagree": 0, "too_close_to_tell": 6}, "mean_difference": -0.00429, "mean_absolute_difference_as_percent_of_the_mean_size": 0.0, "mean_absolute_difference_in_changes_between_members_as_percent_of_their_mean_size": 7.1}}}]}